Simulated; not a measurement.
{"formula": "BaPaMoO6", "space_group": "P-31c", "property": "band gap", "method": {"name": "HSE06, without phonons or spin–orbit coupling", "program": "dft", "known_error": "In our one test on a magnet of a 4d or 5d metal HSE06's gap was about 2 eV wider than the measured one, and in 44 magnetic insulators of 3d metals it missed by 0.7 eV on average."}, "notes": ["Spin–orbit coupling, which is left out, may narrow this gap, as it does those of UO₃'s forms by 0.4 to 1.0 eV (Wei et al., 2025).", "Without it, HSE06's gaps for four of those are 0.3 to 1.3 eV wider than the measured ones.", "HSE06's band edges were sought on its k-mesh, at points where the ground state's bands lie at or near their edges, and where its own levels pointed to a narrower gap. So a place that symmetry doesn't fix is usually taken from those bands, and is only rough.", "An atomic sphere holds only a third to three quarters of a 4d or 5d ion's spin.", "Coordinates of k are in the reciprocal axes of the conventional cell.", "The remaining notes are on the crystal's structure and ground state.", "Few compounds of Pa have been made, so a missing competing phase is likelier than usual.", "r²SCAN can choose the wrong magnetic order, or give one to a crystal that really has none."], "caution": "Some of these results are doubtful; see the notes after them.", "values": {"band_gap_eV": 1.63, "gap_type": "direct", "valence_top_at": "near k = (0.66, −0.33, 0.36)", "conduction_bottom_at": "near k = (0.66, −0.33, 0.36)", "least_direct_gap_eV": 1.63, "band_gap_with_spin_orbit_eV": null, "sizes_of_the_largest_moments_within_atomic_spheres_μB": {"Mo": 0.53}}, "structure": {"cell": {"a": 5.638, "c": 11.075}, "sites": [["Ba", "2b", 0, 0, 0], ["Pa", "2c", "1/3", "2/3", 0.25], ["Mo", "2d", "2/3", "1/3", 0.25], ["O", "12i", 0.0257, 0.3929, 0.6516]], "relaxed_in": "r²SCAN", "starting_structure": "a calculated one from the Alexandria database"}, "ground_state": {"method": "r²SCAN", "program": "dft", "energy_above_hull_meV_per_atom": 131, "band_gap_eV": 0.36, "band_gap_with_spin_orbit_eV": 0.36, "magnetic_order": "ferromagnetic", "kind_of_order_is_decided_in_this_method": false}, "notes_on_the_results": {"notes": ["Both edges belong to the majority spin.", "The valence bands are as high at a point near k = (0.33, 0.33, 0.18), to within 0.01 eV.", "HSE06 can hold up moments and open a false gap in a compound of a 4d or 5d metal that is really a metal, as many ruthenates and molybdates are.", "HSE06 with spin–orbit coupling isn't set up here for magnets. The change that the coupling makes in r²SCAN would leave a gap of 1.63 eV, but what it does to this partly filled shell there needn't hold in HSE06.", "The remaining notes are on the crystal's structure and ground state.", "The magnetic order is undecided, since the lowest states are too close to rank with confidence.", "The gap depends on the order: in r²SCAN and on the same k-points, another state, with opposed spins and no net moment, has a gap that is 0.06 eV wider."]}, "run_times": {"this_property": ["HSE06 single point with band energies (18 atoms, 32 k-points, bands at 3 k-points, spin-polarised): 5.9 min on 16 vCPUs (Intel Xeon)."]}}